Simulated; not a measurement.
{"formula": "Y2CoGe3", "space_group": "Cm", "property": "electric field gradients and quadrupole couplings", "method": {"name": "r²SCAN", "program": "dft", "known_error": "In our tests on 74 crystals, 83 quadrupole couplings of various elements lay typically 10% from the measured ones, and within 25% four times in five, though small ones can be far off."}, "notes": ["The gradients are for atoms at rest. Vzz is the tensor's principal value of largest size. A coupling is the size of eQVzz/h, for the isotope's tabulated quadrupole moment Q (Stone, IAEA, INDC(NDS)-0833, 2021). A site's number counts its element's sites in the structure's order.", "The remaining notes are on the crystal's structure and ground state.", "r²SCAN puts the magnetic metals Cr, Fe and Co too low in energy beside many of their compounds, so one that has been made can seem unstable, most of all where that element is among its competing phases."], "caution": "Some of these results are doubtful; see the notes after them.", "structure": {"cell": {"a": 10.499, "b": 4.152, "c": 6.96, "beta": 130.83}, "sites": [["Y", "2a", 0, 0, 0], ["Y", "2a", 0.1125, 0, 0.5861], ["Co", "2a", 0.3804, 0, 0.542], ["Ge", "2a", 0.3646, 0, 0.1815], ["Ge", "2a", 0.6591, 0, 0.9161], ["Ge", "2a", 0.7565, 0, 0.4312]], "relaxed_in": "r²SCAN", "starting_structure": "a calculated one from the Alexandria database"}, "values": {"sites": {"Y1": {"Vzz_1e21_V_per_m2": -2.58, "asymmetry": 0.4}, "Y2": {"Vzz_1e21_V_per_m2": 6.92, "asymmetry": 0.83}, "Co": {"Vzz_1e21_V_per_m2": -3.17, "asymmetry": 0.91, "Vzz_axis": "along b", "isotope": "59Co", "quadrupole_coupling_size_MHz": 32.2, "highest_NQR_line_MHz": 6.29}, "Ge1": {"Vzz_1e21_V_per_m2": -8.68, "asymmetry": 0.45, "isotope": "73Ge", "quadrupole_coupling_size_MHz": 41.1, "highest_NQR_line_MHz": 6.74}, "Ge2": {"Vzz_1e21_V_per_m2": -3.67, "asymmetry": 0.79, "isotope": "73Ge", "quadrupole_coupling_size_MHz": 17.4, "highest_NQR_line_MHz": 2.75}, "Ge3": {"Vzz_1e21_V_per_m2": -15.8, "asymmetry": 0.71, "isotope": "73Ge", "quadrupole_coupling_size_MHz": 74.7, "highest_NQR_line_MHz": 11.9}}}, "ground_state": {"method": "r²SCAN", "program": "dft", "energy_above_hull_meV_per_atom": 120, "magnetic_order": "none"}, "notes_on_the_results": {"notes": ["By Löwdin's projections, Co's d orbitals hold 8.00 electrons, and dxy + dx²−y² − (dxz + dyz)/2 − dz² is −0.02, with z along the axis of Vzz. These counts move charge from anions to cations, so they compare only between sites with like neighbours, and to about 0.03 electron. A positive imbalance makes Vzz more positive, but uneven p orbitals, which aren't counted, often outweigh it.", "At Y1, Y2, Ge1, Ge2 and Ge3, a coarser mesh of k-points may change the gradient by up to a quarter, or by 0.04 × 10²¹ V/m² where it is small.", "Where the asymmetry is near 1, Vzz's sign and axis say little."]}, "run_times": {"this_property": ["r²SCAN single point with electric field gradients, 2 runs (6 atoms): 13 s (1,728 k-points) and 73 s (3,456 k-points) on 16 vCPUs.", "r²SCAN single point (6 atoms, 756 k-points): 94 s on 4 vCPUs (Intel Xeon).", "Together these used 29 vCPU-minutes."]}}